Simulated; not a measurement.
{"formula": "Rb2PdBr3F", "space_group": "Amm2", "property": "orbital make-up of the electronic states", "method": {"name": "r²SCAN+rVV10, with Löwdin's projections of the states", "program": "our DFT code", "known_error": "In our tests on 61 crystals, our DFT code and VASP agreed within 0.05 eV on a centre and 1 point on a share nine times in ten, but another choice of orbitals often changes a share by 10 to 60% of itself, and typically moves a centre by 0.1 eV, or by 0.3 for an early metal's d and 0.7 for a metal's p."}, "notes": ["Our DFT code projects the states on free atoms' orbitals, made orthogonal by Löwdin's method, and our own script averages over energy, so counts and shares are approximate.", "A shell's centre is the mean energy of the middle 80% of its filled states, over all its element's atoms, and its marks are the means around their 10% and 90% points. Its count includes its share of the bonds, so a formally empty shell has one too.", "What a shell has below the lowest energy that is counted, as in the 2s bands of N, O and F, is left out, so its count can be short.", "Energies are from the valence-band top, and states are counted down to −12 eV, or −17 for Rb 4p. A shell may have gaps between its marks, so its centre is a mean and needn't be a level. Weight in a distant band can pull a mark far out, and the centre too.", "The shares of the highest filled and the lowest empty state are means over any states that are degenerate with them. Those within 0.3 eV can differ, since a flatter band nearby can outweigh that state.", "The rest of the states lies in shells that aren't named, such as most elements' outer s, or in no orbital, as between the atoms. Most metals' empty p shells aren't projected on, so their neighbours' counts and shares take in part of that weight.", "These states are calculated without spin–orbit coupling, which would split Br 4p and Rb 4p.", "The remaining notes are on the crystal's structure and ground state.", "In our tests on compounds of Rh, Ir, Pd, Pt or Au with oxygen or a halogen, the gap in r²SCAN+rVV10 was typically 30 to 50% narrower than HSE06's, which may itself be too wide."], "structure": {"cell": {"a": 4.163, "b": 9.128, "c": 11.007}, "sites": [["Rb", "4d", 0, 0.2057, 0], ["Pd", "2b", 0.5, 0, 0.2457], ["Br", "2b", 0.5, 0, 0.4632], ["Br", "4e", 0.5, 0.2309, 0.7448], ["F", "2b", 0.5, 0, 0.0594]], "relaxed_in": "r²SCAN+rVV10", "starting_structure": "a calculated one, made by putting other elements into a structure from the Materials Project or the Crystallography Open Database and relaxing it with the learned potential PET-OMat"}, "values": {"filled_shells": {"Rb 4p": {"electrons_per_atom": 6.0, "centre_eV": -9.61, "lower_mark_eV": -9.8, "upper_mark_eV": -9.5}, "Pd 4d": {"electrons_per_atom": 8.8, "centre_eV": -1.53, "lower_mark_eV": -4.2, "upper_mark_eV": -0.3}, "Br 4p": {"electrons_per_atom": 5.5, "centre_eV": -1.93, "lower_mark_eV": -3.6, "upper_mark_eV": -0.5}, "F 2p": {"electrons_per_atom": 5.7, "centre_eV": -3.7, "lower_mark_eV": -4.9, "upper_mark_eV": -1.9}}, "shares_within_0.3_eV_of_the_valence_band_top_percent": {"Pd 4d": 57, "Br 4p": 39, "F 2p": 2, "the rest": 3}, "shares_within_0.3_eV_of_the_conduction_band_bottom_percent": {"Pd 4d": 48, "Br 4p": 39, "F 2p": 7, "the rest": 6}, "shares_of_the_highest_filled_state_percent": {"Br 4p": 58, "Pd 4d": 42}, "shares_of_the_lowest_empty_state_percent": {"Pd 4d": 49, "Br 4p": 37, "F 2p": 7, "the rest": 7}}, "ground_state": {"method": "r²SCAN+rVV10", "program": "our DFT code", "energy_above_hull_meV_per_atom": 11, "magnetic_order": "none"}, "notes_on_the_results": {"notes": ["The highest energy at which Rb 4p holds most of the states is −9.39 eV, and the next band begins 4.45 eV above that."]}, "run_times": {"this_property": ["Our DFT code, r²SCAN+rVV10 single point with density of states (7 atoms, 96 k-points, 832-point k-mesh for the density of states): 22 s on 16 vCPUs (Intel Xeon)."]}}